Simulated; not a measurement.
{"what": "The passage of one Mn atom through monolayer 1H-MoSe₂ with two neighbouring empty Se columns.", "series": ["Metals through monolayer 1H-MoSe₂ with two neighbouring empty Se columns (the metal changes)", "Mn through openings in monolayer 1H-MoSe₂ (the opening changes)"], "method": "Plane-wave PAW DFT in our DFT code, with a smooth cutoff about 480 eV, Gaussian smearing of 0.01 eV, a dipole correction and a search for lower electronic states at each minimum and top. Structures, and every value that names no other method, are from r²SCAN+rVV10 on Γ alone, at its own lattice constant. The values of HSE06+rVV10, rev-vdW-DF2, RPBE are single points at those structures, and not their own minima or saddles. HSE06's rVV10 has our DFT code's own fitted damping. RPBE has no dispersion. Each value under energies includes the change that r²SCAN+rVV10 gave on a Γ-centred 3×3 k-mesh. The periodic cell is neutral, with one guest, and the sheet free-standing, with no substrate, metal film or field. Energies are static, with no zero-point or thermal terms, and with collinear spin and no spin–orbit coupling.", "search": "The learned potential PET-MAD-S 1.6 proposed the structures: it dropped the atom on up to ten spots of each face (or of one, where they're alike) and put it at 16 random places in the sheet, all within 3.1 Å of the defect's middle, and relaxed 14 ways through, of which 2 had their minima relaxed in DFT. The minima and tops given here were then relaxed in r²SCAN+rVV10, with every atom free and the cell fixed, the tops by a climbing elastic band. The atom was also dropped into the widest channel, and straight over the potential's best landing, in r²SCAN+rVV10 itself. The path is the lowest over all those hops, which may be joined through copies by symmetry. Hops that looked far lower than the highest weren't climbed. No path was tried on which the atom stays behind in place of one of the sheet's, so a lower route may exist.", "lab_check": "The barriers are unchecked, as we found no measured one for a metal's passage through a known opening. Against related measurements, mostly on supported sheets or bulk crystals, r²SCAN+rVV10 missed two of our marks. Taking a top under the free atom's energy plus 0.3 eV as passable, it gave 4 of 5 reported outcomes (3 of them inferred with DFT's help), but not the only one that was blocked, Au at bilayer silica. For K on graphene it gave a binding 46% (0.46 eV) stronger, and a height just over 7% lower, than those on graphite, against marks of 25% and 7%. It met our marks on 6 bond lengths in graphene's holes (1.2% off on average; 4 are EXAFS fits of N-doped carbon powders) and on adatoms' sites and magnetism (5 of 6 right, but not Co's site).", "known_errors": "The search can miss a lower path or minimum. A second one, with other random starts and twice the effort, moved 5 of 58 random cases' barriers by over 0.1 eV: one down by 0.4 eV (53%), and four up by 8 to 14%. Another learned potential led DFT to a barrier over 0.1 eV lower in 2 of 27 (by 4 to 5%), and to such a deeper minimum in 1 of 28 (by 7% of its binding). Cells about twice as large moved 10 barriers by 0.05 eV on average (1.5% of their mean, but 45% of the smallest), and their binding energies by up to 7%, though the cases that depend most on the k-mesh weren't among them. In 4 cases VASP, on the same structures, differed by up to 0.02 eV in the barrier (at most 8%) and up to 0.13 eV in the binding energy (29% of that one).", "definitions": "A minimum counts if the guest has pulled none of the sheet's atoms from its place and lies within 3.9 Å of the defect's axis, or else only where no other was found. A landing is the lowest such one that an atom dropped from that side relaxed into, which can lie within the sheet, or at which the proposed paths stopped at over 2.2 Å from the middle on that side, if the way from there has the same top. A barrier is the path's top over that landing, so it leaves out the energy to get away again afterwards. The binding energy is the free atom's and the empty sheet's, less that of the deepest minimum that counts, which needn't lie on the path. A height is over the sheet's middle plane, as that lies about the atom. The solid metal is Mn started in its antiferromagnetic γ form, which in r²SCAN+rVV10 slides to bcc.", "doubts": ["Some of these results are doubtful; see the notes after them."], "empty_sheet": {"cell": "Mo27Se50", "unstrained_lattice_constant_A": 3.304, "faces_are_alike": true, "widest_straight_channel_radius_to_the_nuclei_A": 2.0, "cell_moment_muB": {"r²SCAN+rVV10": 0.0, "HSE06+rVV10": 0.0, "rev-vdW-DF2": 0.0, "RPBE": 0.0}, "highest_filled_and_lowest_empty_level_from_the_upper_vacuum_eV": {"r²SCAN+rVV10": [-5.41, -4.77], "HSE06+rVV10": [-5.7, -4.52]}, "about": "This is the lowest form that was found from starts near the plain cut. One whose atoms have hopped to other sites could be lower.", "largest_move_as_the_opening_relaxed_A": 1.86}, "free_atom_moment_muB": {"r²SCAN+rVV10": 5.0, "HSE06+rVV10": 5.0, "rev-vdW-DF2": 5.0, "RPBE": 5.0}, "outcome": "A trap lies on the path, out of which the atom has to climb about 0.6 eV in r²SCAN+rVV10, more than the barrier from above. In r²SCAN+rVV10 the cell's moment is 3 μB at the upper landing and 5 at the top, so the barrier assumes that the spin changes freely on the way. In r²SCAN+rVV10 the opening holds the atom 2.8 eV more tightly than the perfect sheet does, so getting away costs more than passing.", "energies": {"barrier_from_above_eV": {"r²SCAN+rVV10": 0.31, "HSE06+rVV10": 0.31, "rev-vdW-DF2": 0.37, "RPBE": 0.36}, "binding_energy_eV": {"r²SCAN+rVV10": 3.69, "HSE06+rVV10": 3.4, "rev-vdW-DF2": 3.55, "RPBE": 2.91}, "top_over_the_free_atom_eV": {"r²SCAN+rVV10": -3.04, "HSE06+rVV10": -2.68, "rev-vdW-DF2": -2.96, "RPBE": -2.36}, "top_over_the_deepest_minimum_eV": {"r²SCAN+rVV10": 0.65, "HSE06+rVV10": 0.73, "rev-vdW-DF2": 0.59, "RPBE": 0.55}, "deepest_minimum_over_the_solid_metal_eV": {"r²SCAN+rVV10": -0.24}, "top_over_the_solid_metal_eV": {"r²SCAN+rVV10": 0.41}, "deepest_minimum_over_an_adatom_on_the_perfect_sheet_eV": {"r²SCAN+rVV10": -2.81, "HSE06+rVV10": -2.72, "rev-vdW-DF2": -2.94, "RPBE": -2.74}, "top_over_an_adatom_on_the_perfect_sheet_eV": {"r²SCAN+rVV10": -2.16, "HSE06+rVV10": -2.0, "rev-vdW-DF2": -2.35, "RPBE": -2.19}}, "agreement": {"barrier_from_above": "The 4 functionals span 0.06 eV (19% of r²SCAN+rVV10's value), and agree on the sign.", "binding_energy": "The 4 functionals span 0.78 eV (21% of r²SCAN+rVV10's value), and agree on the sign.", "top_over_the_free_atom": "The 4 functionals span 0.68 eV (22% of r²SCAN+rVV10's value), and agree on the sign."}, "landing_from_above": {"height_A": 1.63, "nearest_neighbours_A": {"Se": [2.48, 2.54, 2.68], "Mo": [2.58, 2.61]}, "guest_hirshfeld_moment_muB": 3.8, "guest_bader_charge_e": 0.72, "largest_move_of_a_sheet_atom_A": 0.22, "cell_moment_muB": {"r²SCAN+rVV10": 3.0, "HSE06+rVV10": 3.0, "rev-vdW-DF2": 3.0, "RPBE": 3.0}, "highest_filled_and_lowest_empty_level_from_the_upper_vacuum_eV": {"r²SCAN+rVV10": [-5.21, -4.8], "HSE06+rVV10": [-5.49, -4.71]}}, "deepest_minimum": {"height_A": 1.82, "nearest_neighbours_A": {"Se": [2.49, 2.5, 2.58], "Mo": [2.68, 2.85, 2.88]}, "guest_hirshfeld_moment_muB": 4.22, "guest_bader_charge_e": 0.88, "sheet_bonds_opened": ["Mo–Mo from 2.52 to 3.39 Å", "Mo–Mo from 2.70 to 4.17 Å"], "sheet_bonds_made": ["Mo–Mo from 3.89 to 2.36 Å"], "largest_move_of_a_sheet_atom_A": 1.3, "cell_moment_muB": {"r²SCAN+rVV10": 5.0, "HSE06+rVV10": 5.0, "rev-vdW-DF2": 5.0, "RPBE": 5.0}, "highest_filled_and_lowest_empty_level_from_the_upper_vacuum_eV": {"r²SCAN+rVV10": [-5.28, -4.72], "HSE06+rVV10": [-5.56, -4.66]}}, "top_of_the_path": {"height_A": -1.42, "nearest_neighbours_A": {"Se": [2.49, 2.51, 2.71], "Mo": [2.51, 2.72, 3.0]}, "guest_hirshfeld_moment_muB": 3.91, "guest_bader_charge_e": 0.74, "sheet_bonds_opened": ["Mo–Mo from 2.52 to 3.27 Å", "Mo–Mo from 2.70 to 4.04 Å", "Mo–Mo from 2.35 to 3.39 Å"], "sheet_bonds_made": ["Mo–Mo from 3.77 to 2.85 Å", "Mo–Mo from 3.89 to 2.47 Å"], "largest_move_of_a_sheet_atom_A": 1.21, "cell_moment_muB": {"r²SCAN+rVV10": 5.0, "HSE06+rVV10": 5.0, "rev-vdW-DF2": 5.0, "RPBE": 5.0}, "highest_filled_and_lowest_empty_level_from_the_upper_vacuum_eV": {"r²SCAN+rVV10": [-5.34, -5.04], "HSE06+rVV10": [-5.63, -5.02]}, "energy_of_bending_the_sheet_alone_eV": 1.09}, "path": {"about": "From above to below, in r²SCAN+rVV10, without the finer mesh. Energies count from the landing from above, and the images' include the smearing's entropy.", "steps": [{"minimum_eV": 0.0, "height_A": 1.63, "nearest_neighbours_A": {"Se": [2.48, 2.54, 2.68], "Mo": [2.58, 2.61]}}, {"hop": "climbed", "top_eV": 0.29, "images_height_A": [1.62, 1.61, 1.55, 1.35, 1.47, 1.57, 1.82], "images_eV": [0.0, 0.17, 0.09, -0.07, 0.29, -0.08, -0.35], "images_cell_moment_muB": [3.0, 3.0, 3.0, 3.0, 3.0, 5.0, 5.0], "its_dips_relaxed": [{"minimum_eV": -0.08, "height_A": 1.32, "nearest_neighbours_A": {"Mo": [2.47, 2.72, 3.12], "Se": [2.53, 2.54, 2.7]}}]}, {"minimum_eV": -0.35, "height_A": 1.82, "nearest_neighbours_A": {"Se": [2.49, 2.5, 2.58], "Mo": [2.68, 2.85, 2.88]}}, {"hop": "climbed", "top_eV": 0.3, "images_height_A": [1.82, 1.44, 1.36, 0.53, 0.28, -1.28, -1.42, -1.55, -1.82], "images_eV": [-0.35, 0.24, -0.08, 0.1, 0.12, -0.08, 0.3, -0.1, -0.35], "images_cell_moment_muB": [5.0, 5.0, 3.0, 3.0, 3.0, 3.0, 5.0, 5.0, 5.0], "its_dips_relaxed": [{"minimum_eV": -0.08, "height_A": 1.32, "nearest_neighbours_A": {"Mo": [2.48, 2.73, 3.12], "Se": [2.53, 2.54, 2.69]}}, {"minimum_eV": -0.08, "height_A": -1.31, "nearest_neighbours_A": {"Mo": [2.47, 2.72, 3.12], "Se": [2.53, 2.54, 2.7]}}]}, {"minimum_eV": -0.35, "height_A": -1.82, "nearest_neighbours_A": {"Se": [2.49, 2.5, 2.58], "Mo": [2.68, 2.85, 2.88]}}, {"hop": "a copy of another by symmetry", "top_eV": 0.29, "images_height_A": [-1.82, -1.57, -1.47, -1.35, -1.55, -1.61, -1.62], "images_eV": [-0.35, -0.08, 0.29, -0.07, 0.09, 0.17, 0.0], "images_cell_moment_muB": [5.0, 5.0, 3.0, 3.0, 3.0, 3.0, 3.0], "its_dips_relaxed": [{"minimum_eV": -0.08, "height_A": -1.32, "nearest_neighbours_A": {"Mo": [2.47, 2.72, 3.12], "Se": [2.53, 2.54, 2.7]}}]}, {"minimum_eV": 0.0, "height_A": -1.63, "nearest_neighbours_A": {"Se": [2.48, 2.54, 2.68], "Mo": [2.58, 2.61]}}], "crosses_this_far_from_the_axis_A": 1.5, "higher_paths_tops_eV": [1.12, 1.15]}, "structures": {"about": "Cartesian positions in Å, from r²SCAN+rVV10, of the guest and of 24 of the sheet's atoms about its way.", "cell": [[14.866, 8.583, 0.0], [-14.866, 8.583, 0.0], [0.0, 0.0, 17.0]], "empty": ["Mo 2.14 -0.85 0.00", "Se 3.93 -1.35 1.68", "Se 3.93 -1.35 -1.68", "Se -3.90 1.49 1.64", "Se -3.90 1.49 -1.64", "Mo -0.38 -0.86 0.00", "Mo -2.23 2.57 0.00", "Se -2.41 4.35 1.70", "Se -2.41 4.35 -1.70", "Mo 0.11 2.32 0.00", "Se 0.83 0.56 1.72", "Se 0.83 0.56 -1.72", "Mo -0.78 5.26 0.00", "Se 0.81 4.11 1.64", "Se 0.81 4.11 -1.64", "Mo -2.32 -3.28 0.00", "Se -0.70 -4.23 1.68", "Se -0.70 -4.23 -1.68", "Mo 0.88 -3.24 0.00", "Se -5.62 -1.36 1.63", "Se -5.62 -1.36 -1.63", "Mo -3.90 -0.42 0.00", "Se -2.21 -1.35 1.67", "Se -2.21 -1.35 -1.67"], "landing_from_above": ["Mn 3.13 0.94 1.65", "Mo 2.20 -0.83 0.02", "Se 4.00 -1.44 1.75", "Se 3.94 -1.36 -1.67", "Se -3.90 1.49 1.64", "Se -3.89 1.49 -1.64", "Mo -0.36 -0.91 0.02", "Mo -2.23 2.57 0.01", "Se -2.41 4.36 1.70", "Se -2.41 4.35 -1.70", "Mo 0.10 2.32 0.04", "Se 0.68 0.58 1.87", "Se 0.84 0.54 -1.67", "Mo -0.78 5.26 0.00", "Se 0.83 4.14 1.64", "Se 0.81 4.09 -1.63", "Mo -2.34 -3.29 0.01", "Se -0.72 -4.24 1.68", "Se -0.72 -4.23 -1.68", "Mo 0.84 -3.24 0.01", "Se -5.63 -1.36 1.63", "Se -5.61 -1.37 -1.64", "Mo -3.91 -0.43 0.00", "Se -2.22 -1.37 1.67", "Se -2.19 -1.37 -1.66"], "deepest_minimum": ["Mn 1.72 -1.71 1.88", "Mo 2.81 0.26 0.08", "Se 4.16 -1.20 1.78", "Se 4.02 -1.21 -1.59", "Se -3.90 1.48 1.62", "Se -3.91 1.48 -1.65", "Mo -0.34 -1.02 0.04", "Mo -2.22 2.56 -0.01", "Se -2.43 4.34 1.68", "Se -2.43 4.33 -1.72", "Mo 0.15 2.33 0.00", "Se 0.78 0.61 1.81", "Se 0.90 0.50 -1.64", "Mo -0.81 5.25 -0.02", "Se 0.77 4.14 1.64", "Se 0.77 4.11 -1.68", "Mo -2.39 -3.32 0.00", "Se -0.84 -4.32 1.70", "Se -0.82 -4.27 -1.73", "Mo 0.63 -3.29 0.02", "Se -5.65 -1.36 1.62", "Se -5.65 -1.35 -1.65", "Mo -3.92 -0.43 -0.01", "Se -2.24 -1.39 1.65", "Se -2.18 -1.37 -1.65"], "top_of_the_path": ["Mn -1.39 0.88 -1.48", "Mo 2.76 0.18 -0.04", "Se 4.02 -1.22 1.66", "Se 4.06 -1.25 -1.66", "Se -4.06 1.46 1.67", "Se -4.01 1.50 -1.72", "Mo -0.24 -1.13 -0.07", "Mo -2.50 2.54 0.05", "Se -2.40 4.34 1.77", "Se -2.45 4.33 -1.66", "Mo 0.88 2.33 -0.15", "Se 0.88 0.39 1.64", "Se 0.99 0.32 -1.89", "Mo -0.78 5.17 0.02", "Se 0.87 4.07 1.64", "Se 0.84 4.22 -1.74", "Mo -2.41 -3.33 -0.01", "Se -0.82 -4.28 1.71", "Se -0.81 -4.32 -1.69", "Mo 0.66 -3.27 0.00", "Se -5.65 -1.35 1.61", "Se -5.68 -1.37 -1.66", "Mo -3.98 -0.39 -0.05", "Se -2.18 -1.34 1.56", "Se -2.26 -1.46 -1.75"]}, "notes_on_the_results": {"doubts": ["The highest band stopped early, with forces of up to 0.07 eV/Å, though its top had settled."]}, "run_times": ["relaxation with r²SCAN+rVV10 in our DFT code (3 atoms): 7 s on 8 vCPUs (AMD EPYC).", "starting structures, relaxed by the learned potential PET-MAD-S 1.6 (77 atoms): 75 s on 4 vCPUs (AMD EPYC).", "r²SCAN+rVV10 relaxations in our DFT code, with searches for lower electronic states, 44 runs (77 to 78 atoms): 185 to 4,017 s each on 16 vCPUs (AMD EPYC, AMD EPYC 9755, Intel Xeon).", "a search for resting places and paths, by the learned potential PET-MAD-S 1.6 (78 atoms): 1,741 s on 8 vCPUs (AMD EPYC).", "r²SCAN+rVV10 climbing elastic band in our DFT code, with a search for lower electronic states at its top, 10 runs (78 atoms): 1,742 to 24,206 s each on 16 vCPUs (AMD EPYC, Intel Xeon).", "single points in our DFT code, with searches for lower electronic states, by r²SCAN+rVV10, rev-vdW-DF2, RPBE, 5 runs (1 to 78 atoms): 38 to 1,902 s each on 16 vCPUs (AMD EPYC, AMD EPYC 9755).", "HSE06+rVV10 single point in our DFT code, started from r²SCAN+rVV10's, with searches for lower electronic states, 3 runs (78 atoms): 63 to 147 s each on one H100.", "single points in our DFT code, with searches for lower electronic states, by r²SCAN+rVV10 (77 atoms): 893 s on 16 vCPUs (AMD EPYC).", "HSE06+rVV10 single point in our DFT code, started from r²SCAN+rVV10's, with searches for lower electronic states, 2 runs (1 to 77 atoms): 14 to 92 s each on one H200.", "r²SCAN+rVV10 relaxation of the solid metal in our DFT code (2 atoms): 13 s on 8 vCPUs (AMD EPYC)."]}